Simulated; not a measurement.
{"formula": "Rb2K3IrO6", "space_group": "C2/m", "property": "magnetic ordering temperature, exchange couplings and magnons", "method": {"name": "r²SCAN fit to collinear orders' energies, with a classical Monte Carlo", "program": "The DFT code and UppASD 6.0.2", "known_error": "On insulators in our tests, it came within a quarter of the measured ordering temperature for 8 of 17, and was mostly too high."}, "notes": ["These values belong to the calculated collinear order, which may well not be the real one, and another order would have others.", "The couplings are from the energies of collinear orders, with the relaxed crystal held. 10 runs were made, in cells of up to 24 atoms. The k-meshes have 42 to 60 points. The order's distortion, which is averaged out of the structure, is left out of these runs too. It lowers the calculated order, so the model can understate that order's stability and its ordering temperature.", "They are fitted to E = −Σ J e·e over pairs of unit vectors, so a positive J favours parallel spins. There are 5 couplings, out to 8.1 Å, which take in those of longer bonds. They have as many terms as there are energies, so nothing tests the fit.", "The model leaves out anisotropy, which can hold a collinear order against a small gain.", "The Curie–Weiss temperature is much rougher than an ordering temperature, and can have the wrong sign where couplings compete.", "A coupling's neighbours are the number of such pairs that an atom of its first site has, on average.", "With the same couplings, quantum spins S would have mean-field and Curie–Weiss temperatures (S + 1)/S times as large as these classical ones.", "The values leave out spin–orbit coupling.", "The remaining notes are on the crystal's structure and ground state.", "The magnetic orders were compared without spin–orbit coupling, which is strong on Ir, and can change which is lowest.", "r²SCAN can choose the wrong magnetic order, or give one to a crystal that really has none."], "caution": "Some of these results are doubtful; see the notes after them.", "structure": {"cell": {"a": 6.577, "b": 11.34, "c": 6.16, "beta": 111.33}, "sites": [["Rb", "4g", 0, 0.167, 0], ["K", "2c", 0, 0, 0.5], ["K", "4h", 0, 0.3394, 0.5], ["Ir", "2b", 0, 0.5, 0], ["O", "4i", 0.3254, 0, 0.1875], ["O", "8j", 0.1849, 0.3797, 0.1986]], "relaxed_in": "r²SCAN", "starting_structure": "a calculated one from the Alexandria database"}, "values": {"neel_temperature_K": null, "mean_field_temperature_K": null, "curie_weiss_temperature_K": 42, "model_keeps_the_order": false, "magnon_bandwidth_meV": null, "mean_spins_with_what_they_induce_μB": {"Ir": 2.0}, "chief_couplings": [{"pair": "Ir–Ir", "distance_Å": 6.16, "neighbours": 2, "spins": "parallel", "J_meV": 2.94}, {"pair": "Ir–Ir", "distance_Å": 6.55, "neighbours": 4, "spins": "half opposed", "J_meV": 2.4}, {"pair": "Ir–Ir", "distance_Å": 6.58, "neighbours": 2, "spins": "opposed", "J_meV": -1.39}, {"pair": "Ir–Ir", "distance_Å": 7.19, "neighbours": 2, "spins": "opposed", "J_meV": -1.74}, {"pair": "Ir–Ir", "distance_Å": 8.13, "neighbours": 4, "spins": "half opposed", "J_meV": 0.38}]}, "ground_state": {"method": "r²SCAN", "program": "dft", "energy_above_hull_meV_per_atom": 13, "magnetic_order": "antiferromagnetic"}, "notes_on_the_results": {"notes": ["All of one atom's couplings add up to: Ir +12.1 meV. In such a sum each counts as positive where it favours this order. In the model, parallel spins lie 0.70 meV per spin above this order, with the structure held.", "Cooled in UppASD, the model ends in a spiral or canted state, 1.3 meV per spin below this order. That gain is 17.6% of the cooled state's energy. In that state the Ir–Ir pairs at 6.55 Å that are opposed in this order have a mean cosine of +0.47, and the Ir–Ir pairs at 6.55 Å that are parallel in this order have a mean cosine of +0.50.", "In a classical Monte Carlo (UppASD) the cooled state orders at 35 K, against 56 K in mean field. Since that state isn't the collinear order that was calculated, neither of its temperatures is given as a value.", "The remaining notes are on the crystal's structure and ground state.", "In its magnetic order, a distortion strains the crystal by up to 0.3% and shifts atoms by up to 0.05 Å, which is averaged out in the structure that is given.", "Without a U, the gap in r²SCAN of a compound with moments on an open d shell can be several times too narrow."]}, "run_times": {"this_property": ["r²SCAN single point, 10 runs (24 atoms, spin-polarised): from 9 s (42 k-points) to 45 s (48 k-points) on 16 vCPUs, summing to 3.9 min.", "UppASD, classical Heisenberg Monte Carlo temperature scan with the model's ground state (2 spins and 14 couplings per cell, supercells of some thousands of spins): 2.3 min on 16 vCPUs (AMD EPYC).", "Together these used 1.7 vCPU-hours."]}}